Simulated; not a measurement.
{"formula": "Sr2LaSbO6", "space_group": "Fm-3m", "property": "Mössbauer parameters", "of": {"nucleus": "121Sb"}, "method": {"name": "r²SCAN", "program": "dft", "known_error": "In our tests its isomer shifts missed 16 measured ones by 0.5 mm/s on average, and its quadrupole couplings missed 83 measured ones of various elements, three of them Sb's, by 10% in the median."}, "notes": ["The parameters are for atoms at rest. Velocities are for the γ ray of 37.13 keV.", "The isomer shift is against InSb, from the density at the nucleus by a straight line that is fitted to the measured shifts of 16 sites. In our tests that line put InSb itself at +0.47 mm/s, and not at zero. How well it ranks similar crystals hasn't been tested.", "The values leave out spin–orbit coupling.", "The remaining notes are on the crystal's structure and ground state.", "The gap in r²SCAN is typically 20 to 30% too narrow, by our tests."], "caution": "The crystal's structure or ground state is in some doubt; see the notes after the results.", "values": {"sites": {"Sb": {"isomer_shift_mm_per_s": 8.36, "quadrupole_coupling_mm_per_s": 0}}}, "structure": {"cell": {"a": 8.568}, "sites": [["Sr", "8c", 0.25, 0.25, 0.25], ["La", "4a", 0, 0, 0], ["Sb", "4b", 0.5, 0.5, 0.5], ["O", "24e", 0.2699, 0, 0]], "relaxed_in": "r²SCAN", "starting_structure": "a calculated one from the Materials Project"}, "ground_state": {"method": "r²SCAN", "program": "dft", "energy_above_hull_meV_per_atom": 104, "magnetic_order": "none"}, "notes_on_the_results": {"notes": ["By Löwdin's projections, Sb's valence shell holds 0.94 s and 1.81 p electrons. These counts move charge from anions to cations, so they compare only between sites with like neighbours, and to about 0.03 electron. In a few test crystals an s electron was worth about −19 mm/s of shift, and a p electron +1.", "The remaining notes are on the crystal's structure and ground state.", "The crystal lies 104 meV per atom above another structure of this formula, one from the Materials Project in space group P2_1/c."]}, "run_times": {"this_property": ["r²SCAN single point with electric field gradients (10 atoms, 6×6×6 k-mesh): 9 s on 4 vCPUs (Intel Xeon).", "r²SCAN single point (10 atoms, 6×6×6 k-mesh): 10 s on 4 vCPUs (Intel Xeon).", "Together these used 76 vCPU-seconds."]}}